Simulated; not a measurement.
{"formula": "RhPt6In", "space_group": "C2/m", "property": "Bader charges", "method": {"name": "r²SCAN, with Bader's analysis of the density", "program": "our DFT code", "known_error": "In our tests on over 100 crystals, our DFT code's and VASP's mean charges of an element differed by 0.01 e in the median, and by about 0.3 e at most, in perchlorates, where our DFT code's match a calculation with all the electrons."}, "notes": ["Sites are numbered by element in the order of the structure's list, and are given only where an element's atoms differ by 0.05 e or more.", "A Bader charge is not an oxidation state: in a salt it's usually smaller, and in an alloy it also counts how the atoms share the space.", "Our own script averages the atoms' charges, and gives any maximum of the density on a bond between two like atoms of a non-metal or metalloid to those atoms.", "Electrons between the atoms, as in an electride, count as an atom's unless the density has a maximum there.", "The values leave out spin–orbit coupling.", "The remaining notes are on the crystal's structure and ground state.", "The magnetic orders were compared without spin–orbit coupling, which is strong on Rh, and can change which is lowest.", "r²SCAN can give a metal moments that are too large, or that the real one lacks, and can choose the wrong order."], "structure": {"cell": {"a": 8.881, "b": 3.963, "c": 7.932, "beta": 116.49}, "sites": [["Rh", "2a", 0, 0, 0], ["Pt", "4i", 0.2476, 0, 0.3696], ["Pt", "4i", 0.2493, 0, 0.8777], ["Pt", "4i", 0.4989, 0, 0.757], ["In", "2c", 0, 0, 0.5]], "relaxed_in": "r²SCAN", "starting_structure": "a calculated one from the Alexandria database"}, "values": {"mean_charges_e": {"Rh": 0.3, "Pt": -0.24, "In": 1.12}, "charges_of_unlike_sites_e": {"Pt1": -0.31, "Pt2": -0.17, "Pt3": -0.23}, "mean_basin_volumes_Å3": {"Rh": 13.6, "Pt": 16.4, "In": 12.7}}, "ground_state": {"method": "r²SCAN", "program": "our DFT code", "energy_above_hull_meV_per_atom": 49, "magnetic_order": "ferromagnetic"}, "run_times": {"this_property": ["Our DFT code, r²SCAN single point with Bader charges (8 atoms, 1,296 k-points, spin-polarised): 88 s on 16 vCPUs (AMD EPYC)."]}}